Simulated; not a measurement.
{"formula": "Ba2.25Sr0.75GeO", "space_group": "Pnma", "property": "random alloy", "of": {"alloy": "(Ba1-xSrx)3GeO", "x": 0.25}, "method": {"name": "r²SCAN+rVV10 on a special quasirandom cell of 80 atoms, at 0 K and without the entropy of mixing; the gap is HSE06's without spin–orbit coupling, self-consistent on one k-point, plus what a dense mesh adds in the end members, and with degenerate band edges averaged", "program": "The DFT code, and icet 4.0 for the arrangement", "known_error": "In our tests on 27 semiconductors to which it gave under 1 eV, HSE06 missed the measured gap by 0.2 eV on average; in 15 alloys, mostly of tetrahedral semiconductors, its bowing was 0.2 eV off on average."}, "notes": ["The gap with spin–orbit coupling is HSE06's, less the 0.02 eV that the coupling takes from the end members' gaps in r²SCAN+rVV10, in proportion.", "The distances are means over each shared site's 2 nearest atoms.", "Sr is spread evenly over 2 kinds of site, though real atoms may prefer one."], "values": {"band_gap_eV": 0.58, "band_gap_with_spin_orbit_eV": 0.56, "gap_type": "direct", "valence_top_at": "Γ", "conduction_bottom_at": "Γ", "bowing_at_this_x_eV": 0.24, "end_members_gaps_in_this_structure_eV": {"Ba3GeO": 0.58, "Sr3GeO": 0.73}, "mixing_energy_meV_per_atom": 12.7, "interaction_parameter_eV_per_shared_site": 0.112, "formation_energy_eV_per_atom": -1.569, "density_g_per_cm3": 5.27, "volume_Å3_per_atom": 29.23, "volume_above_vegards_law_percent": 0.2, "mean_nearest_neighbour_distances_Å": {"Ba–O": 2.72, "Sr–O": 2.58}}, "structure": {"cell": {"a": 7.467, "b": 10.549, "c": 7.421}, "sites": [[{"Ba": 0.75, "Sr": 0.25}, "4c", 0.0126, 0.25, 0.0694], [{"Ba": 0.75, "Sr": 0.25}, "8d", 0.2185, 0.036, 0.718], ["Ge", "4c", 0.4729, 0.25, 0.9916], ["O", "4a", 0, 0, 0]], "relaxed_in": "r²SCAN+rVV10", "starting_structure": "one between the relaxed Ba3GeO and Sr3GeO, both begun in the structure of Ba3GeO, which is a calculated one from the Materials Project"}, "ground_state": {"method": "r²SCAN+rVV10", "program": "dft", "energy_above_hull_meV_per_atom": 32}, "notes_on_the_results": {"notes": ["Among measured and predicted phases the hull is of Ba2Ge (Pnma), SrO (Fm-3m) and Ba3GeO (Pnma), and lies 19 meV per atom below the end members in this structure, from which the mixing energy is taken.", "The structure is the supercell's average, in Ba3GeO's symmetry, and the atoms lie up to 0.21 Å from its sites. A learned potential took the relaxation's first steps, and DFT finished it.", "The formation energy is relative to bcc Ba, fcc Sr (ferromagnetic in r²SCAN+rVV10, unlike the real metal; the moments lower that metal by about 8 meV per Sr atom), diamond Ge and O₂ molecules."]}, "run_times": {"this_property": ["r²SCAN+rVV10 single point, 2 runs (20 atoms): 23 s (72 k-points) and 28 s (3×3×3 k-mesh, spin-polarised) on 4 vCPUs.", "r²SCAN+rVV10 relaxation (20 atoms, 36 k-points, 4 steps): 65 s on 4 vCPUs (Intel Xeon Platinum 8259CL).", "r²SCAN+rVV10 single point with band energies, 6 runs: from 10 s (20 atoms, 36 k-points, bands at 4 k-points) to 4.5 min (80 atoms, 1 k-point, bands at 2 k-points) on 4 vCPUs, summing to 7.4 min.", "The learned potential PET-MAD, first guess at the structure, which DFT may not use (20 atoms): 16 s on 4 vCPUs (AMD EPYC).", "r²SCAN+rVV10 single point, 4 runs (20 atoms): from 15 s (32 k-points) to 33 s (24 k-points, spin-polarised) on 4 vCPUs (AMD EPYC), summing to 98 s.", "r²SCAN+rVV10 single point (20 atoms, 72 k-points): 14 s on 16 vCPUs (AMD EPYC).", "r²SCAN+rVV10 relaxation, 3 runs: from 10 s (20 atoms, 24 k-points, 4 steps) to 94 s (80 atoms, 2×2×2 k-mesh, 5 steps) on 16 vCPUs (AMD EPYC), summing to 2.0 min.", "r²SCAN+rVV10 single point with band energies, 2 runs (20 atoms, 54 k-points): 10 s (bands at 5 k-points) and 19 s (bands at 74 k-points) on 16 vCPUs (AMD EPYC).", "The learned potential PET-MAD, relaxations of the shaken end members, with the choice of their supercell (80 atoms): 60 s on 4 vCPUs (AMD EPYC).", "HSE06 single point with band energies, 2 runs (20 atoms, bands at 3 k-points): 37 s (24 k-points) and 68 s (32 k-points) on 32 vCPUs (Intel Xeon).", "HSE06 single point with band energies, 2 runs (20 atoms, 4 k-points, bands at 3 k-points): 98 s to 2.0 min each on 16 vCPUs (Intel Xeon).", "icet and the learned potential PET-MAD, search for a special quasirandom structure, and its relaxation to start DFT from (80 atoms): 47 s on 4 vCPUs (AMD EPYC).", "r²SCAN+rVV10+SOC single point with band energies, 2 runs (20 atoms, 4 k-points, bands at 3 k-points): 62 to 91 s each on 4 vCPUs (Intel Xeon).", "HSE06 single point with unfolded bands, 2 runs (80 atoms, 1 k-point, bands at 1 k-point): 9.4 to 10 min each on 32 vCPUs.", "Together these used 14 vCPU-hours.", "Its runs, timed or not, include those on its pure end members."]}}